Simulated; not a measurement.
{"formula": "MgHgTe2", "space_group": "I-42d", "property": "point defect", "of": {"defect": "Mg on Hg's site"}, "method": {"name": "r²SCAN+rVV10 supercell at one k-point, searched from several starting structures in PBEsol, corrected for its size, and set against HSE06's band edges", "program": "VASP 6.6.1, with our DFT code for the band edges and the permittivity, and pydefect 0.10.1 for the correction"}, "notes": ["Charges from +2 to −2 were calculated, in a supercell of 48 atoms whose images lie 12.1 Å apart. There, at one mean-value k-point, away from Γ, VASP relaxed 17 defect structures with PBEsol, and then, with r²SCAN+rVV10, the best at each charge that the defect held. A relaxation stops, often at its first step in the second functional, once it is predicted to gain under 4 meV more in the first or 8 meV in the second, and that gain is counted. One that runs out of steps may have up to 50 meV left. The size correction (after Kumagai and Oba) uses a static permittivity of 12.3 to 13.8 by axis.", "An electron that might trap itself beside it wasn't sought. Only the nearest neighbours are listed, so longer bonds may be left out.", "The remaining notes are on the crystal's structure and ground state.", "The gap in r²SCAN+rVV10 is typically 20 to 30% too narrow, by our tests.", "With spin–orbit coupling a gap in r²SCAN+rVV10 is usually too narrow, so it needn't be nearer the real one than the gap without."], "caution": "Some of these results are doubtful; see the notes after them.", "values": {"host_band_gap_eV": 1.63, "stable_charges": [0], "transition_levels": [], "formation_energy_with_fermi_level_at_valence_band_top_eV": {"+2": 0.84, "0": -0.03}, "formation_energy_with_fermi_level_in_mid_gap_eV": -0.03, "growth_for_these_energies": {"favours_the_defect": "most", "chemical_potentials_from_elements_at_0_K_eV": {"Mg": -1.74, "Hg": 0.0}, "in_equilibrium_with": ["the phases into which the crystal would decompose, in its place", "solid HgTe from the Materials Project", "solid MgTe from the Materials Project"]}}, "structure": {"cell": {"a": 6.464, "c": 13.029}, "sites": [["Mg", "4a", 0, 0, 0], ["Hg", "4b", 0, 0, 0.5], ["Te", "8d", 0.2431, 0.25, 0.125]], "relaxed_in": "r²SCAN+rVV10", "starting_structure": "a calculated one from the Alexandria database"}, "ground_state": {"method": "r²SCAN+rVV10", "program": "our DFT code", "energy_above_hull_meV_per_atom": 15, "magnetic_order": "none"}, "notes_on_the_results": {"notes": ["Aligned by the mean electrostatic potential, HSE06's valence-band top lies 0.24 eV below r²SCAN+rVV10's, and its conduction-band bottom 0.14 eV above r²SCAN+rVV10's, whose gap is 1.25 eV with the supercell's settings. These values leave out spin–orbit coupling, which narrows the ground state's gap by 0.24 eV. Unless it is said below, a deep level stays put while those edges move, so its depth changes by that edge's shift.", "The defect is neutral at every Fermi level, with no level in the gap. No positive state was found to be stable in the gap (though the crossing (+2/0) lies only 0.44 eV inside the valence band).", "At a charge of 0, it has 4 Te at 2.81 Å, where Hg had 4 Te at 2.83 Å.", "These energies put the crystal 15 meV per atom above its competing phases of other formulas, which is within the functional's error, so it is taken as level with them, which narrows the chemical potentials' range or fixes them.", "When neutral it costs about nothing, so it mixes freely with the host.", "Another form of this crystal is 3 meV per atom lower, so this one may be unstable to a distortion that this supercell can't hold."], "on_the_method": {"known_error": "This sort of defect wasn't checked systematically, but donors' levels deeper than 0.1 eV were 0.4 eV from measured ones on average, and anion vacancies' 0.6 eV; formation energies were 0.5 eV off for Schottky and Frenkel pairs, nearly all in halides, and a like calculation of neutral oxygen vacancies was 0.8 eV off."}}, "run_times": {"this_property": ["Our DFT code, r²SCAN single point, 2 runs (8 atoms): 9 s (32 k-points) and 13 s (147 k-points) on 4 vCPUs (AMD EPYC).", "Our DFT code, r²SCAN single point with band energies, 3 runs (8 atoms): from 9 s (32 k-points, bands at 3 k-points) to 14 s (75 k-points, bands at 4 k-points) on 4 vCPUs (AMD EPYC), summing to 36 s.", "Our DFT code, HSE06 single point (8 atoms, 75 k-points): 50 s on 16 vCPUs (AMD EPYC).", "Our DFT code, r²SCAN DFPT Γ-point phonons, permittivity and Born charges with their ground state (8 atoms, 75 k-points, further k-points of its own for the field's response): 32 s on 16 vCPUs (AMD EPYC).", "pydefect, finite-size charge corrections, 16 runs: 2 to 5 s each on 4 vCPUs (AMD EPYC), summing to 39 s.", "Its runs, timed or not, include those on the perfect crystal, and any on an element, but not those behind its hull of competing phases."]}}